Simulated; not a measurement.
{"formula": "CaAu4Cd2", "space_group": "I4/mmm", "property": "optical response and colour of a metal", "method": {"name": "r²SCAN", "program": "dft", "known_error": "In our tests on 21 metals, its reflectance near 633 nm missed the measured one by 4 percentage points in the median, but by 19 to 28 in copper, TiN and AuAl₂, and in an earlier test by 38 in VN."}, "notes": ["The spectrum is that of independent particles, without local fields or spin–orbit coupling. The free electrons' damping isn't calculated, but taken as 0.1 eV. The transitions between bands are smeared by 0.1 eV, and their lifetimes, which would smooth peaks and dips, are left out.", "A reflectance is a flat surface's at normal incidence, and the colour is that of its mirror reflection in daylight. They and ε are means over polarisations. The film is free-standing and has that mean ε, and the sunlight is AM1.5G. The sphere is far smaller than the wavelength, and a value for a range is a mean over photon energy.", "r²SCAN puts the filled d bands of Au too high, so any transitions from them begin too low, in a true metal by some tenths of an eV.", "The lowest plasmon is taken as the first energy at which ε₁ rises through zero with an ε₂ under 2, or under 5 if that zero is sharp."], "values": {"unscreened_plasma_energy_of_free_electrons_eV": 5.64, "least_unscreened_plasma_energy_over_polarisations_eV": 5.4, "polarisation_of_plasmon_and_onset": "none, as they are those of the mean ε", "lowest_plasmon_eV": null, "interband_onset_eV": null, "reflectance_percent": {"450 nm": 66, "550 nm": 75, "633 nm": 71, "650 nm": 70}, "permittivity_at_633_nm": {"ε1": -15, "ε2": 24}, "interband_ε2": {"0.5 eV": 37, "0.75 eV": 34, "1 eV": 32, "1.25 eV": 31, "1.5 eV": 28, "2 eV": 23, "3 eV": 6.1, "5 eV": 4.4}, "plasmonic_quality_−ε1/ε2_at_633_nm": 0.63, "colour_CIELAB": {"L*": 89, "a*": -4, "b*": 6, "C*": 7}, "sunlight_absorbed_by_an_opaque_piece_percent": 30, "daylight_through_a_10_nm_film_percent": 23, "width_of_hyperbolic_range_eV": 0.0, "absorption_of_a_small_sphere_in_water_um2_per_um3": {"400 to 700 nm": 20, "700 to 1350 nm": 4.3}, "mean_interband_ε2_from_800_to_2500_nm": 32}, "structure": {"cell": {"a": 7.153, "c": 5.556}, "sites": [["Ca", "2a", 0, 0, 0], ["Au", "8h", 0.3032, 0.3032, 0], ["Cd", "4d", 0, 0.5, 0.25]], "relaxed_in": "r²SCAN", "starting_structure": "a calculated one from the Materials Project"}, "ground_state": {"method": "r²SCAN", "program": "dft", "energy_above_hull_meV_per_atom": 0, "magnetic_order": "none"}, "notes_on_the_results": {"notes": ["The free electrons' plasma energy is 5.64 eV (5.8 across c and 5.4 along c). The mean ε₁ first rises through zero at 7.61 eV, but with an ε₂ of 2.1 that is too damped to count as a plasmon. With such a loss a zero counts only if its width is under a fifth of its energy, and this one's width is 2.61 eV. The mean ε has no plasmon up to 22 eV.", "The mean ε₂ of the transitions between bands is already over 1 at 0.3 eV, the lowest energy that is looked at, so no onset is given.", "At 633 nm, depending on the polarisation, it reflects 73% across c and 65% along c, a contrast of 8 points.", "The absorption of a small sphere of it in water has no strong, clear peak between 0.5 and 5 eV, but rises to 109 μm² per μm³ by 5 eV. The sphere's plasmon needs ε₁ near −3.5 and a small ε₂.", "From 7.40 eV to 7.63 eV, ε₁ is negative for one polarisation and positive for another. But to count as hyperbolic it has to be larger in size than ε₂ in both, and no such range is 0.05 eV wide. Within that stretch it comes nearest at 7.58 eV, where ε is −0.12 + 2.1i across c and 0.13 + 2.2i along c."]}, "run_times": {"this_property": ["r²SCAN single point with independent-particle optics (7 atoms, 8×8×8 k-mesh, 47 empty bands): 13 min on 4 vCPUs (AMD EPYC)."]}}